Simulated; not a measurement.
{"formula": "Ag3AuZn", "space_group": "C2/m", "property": "plasma frequency and Fermi velocity", "method": {"name": "r²SCAN", "program": "The DFT code and BoltzTraP2 26.3.1", "known_error": "In our tests on 28 metals, its plasma frequencies missed the measured ones by 13% in the median and were mostly too high, most of all in the magnets Fe and FeSn, at 1.7 and 2.6 times the measured."}, "notes": ["BoltzTraP2 interpolated the bands from 7352 irreducible k-points. The sums over the Fermi surface are at 300 K, without spin–orbit coupling. The plasma frequency is Drude's, unscreened. All electrons are taken to have one mean free path λ, which isn't calculated. Correlations that make electrons heavier are left out."], "values": {"plasma_frequency_eV": 7.36, "rms_fermi_velocity_1e5_m_per_s": 11.7, "resistivity_times_mean_free_path_1e-16_ohm_m2": 11.1, "lowest_plasma_frequency_eV": 6.89, "highest_plasma_frequency_eV": 7.68, "resistivity_times_mean_free_path_along_best_axis_1e-16_ohm_m2": 10.4, "resistivity_times_mean_free_path_along_worst_axis_1e-16_ohm_m2": 12.4}, "structure": {"cell": {"a": 14.437, "b": 4.059, "c": 5.747, "beta": 97.84}, "sites": [["Ag", "4i", 0.0007, 0, 0.257], ["Ag", "4i", 0.2042, 0, 0.8436], ["Ag", "4i", 0.4009, 0, 0.9634], ["Au", "4i", 0.3855, 0, 0.4632], ["Zn", "4i", 0.1964, 0, 0.337]], "relaxed_in": "r²SCAN", "starting_structure": "a calculated one from the Alexandria database"}, "ground_state": {"method": "r²SCAN", "program": "dft", "energy_above_hull_meV_per_atom": 22, "magnetic_order": "none"}, "notes_on_the_results": {"notes": ["The plasma frequency is 7.68 eV along [10−1], 7.47 along b and 6.89 at 21° from the normal to the ab plane, with a root mean square of 7.36. On their own k-mesh, these sums have 0.25 states per eV and atom at the Fermi level.", "The resistivity times λ is 10.4 × 10⁻¹⁶ Ω m² at 3° from [10−1], 10.7 along b and 12.4 at 24° from the normal to the ab plane, with a harmonic mean of 11.1."]}, "run_times": {"this_property": ["r²SCAN single point with band energies, 20 runs (10 atoms, 288 k-points): from 15 s (bands at 137 k-points) to 33 s (bands at 816 k-points) on 16 vCPUs (AMD EPYC), summing to 8.2 min.", "BoltzTraP2, band interpolation and Boltzmann transport, 4 runs (10 atoms, 5 bands): from 12 s (137 irreducible k-points) to 38 s (2,570 irreducible k-points) on 4 vCPUs (AMD EPYC), summing to 77 s.", "BoltzTraP2, band interpolation and Boltzmann transport (10 atoms, 5 bands, 7,352 irreducible k-points): 2.3 min on 32 vCPUs (AMD EPYC).", "Together these used 3.5 vCPU-hours."]}}